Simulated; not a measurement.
{"formula": "La2Ir4AsP3", "space_group": "P-4m2", "property": "optical response and colour of a metal", "method": {"name": "r²SCAN", "program": "dft", "known_error": "In our tests on 21 metals, its reflectance near 633 nm missed the measured one by 4 percentage points in the median, but by 19 to 28 in copper, TiN and AuAl₂, and in an earlier test by 38 in VN."}, "notes": ["The spectrum is that of independent particles, without local fields or spin–orbit coupling. The free electrons' damping isn't calculated, but taken as 0.1 eV. The transitions between bands are smeared by 0.1 eV, and their lifetimes, which would smooth peaks and dips, are left out.", "A reflectance is a flat surface's at normal incidence, and the colour is that of its mirror reflection in daylight. They and ε are means over polarisations. The film is free-standing and has that mean ε, and the sunlight is AM1.5G. The sphere is far smaller than the wavelength, and a value for a range is a mean over photon energy.", "r²SCAN misplaces the f levels of La, so the transitions from or to them are unreliable.", "The lowest plasmon is taken as the first energy at which ε₁ rises through zero with an ε₂ under 2, or under 5 if that zero is sharp. The strongest peak of energy loss can lie far higher. Over 8 eV ε₁ often grazes zero, so the plasmon can be many eV wide, and another zero could have counted. Its energy hasn't been tested against measurement."], "structure": {"cell": {"a": 4.223, "c": 9.75}, "sites": [["La", "2g", 0, 0.5, 0.254], ["Ir", "1a", 0, 0, 0], ["Ir", "1b", 0.5, 0.5, 0], ["Ir", "2g", 0, 0.5, 0.6187], ["As", "1c", 0.5, 0.5, 0.5], ["P", "1d", 0, 0, 0.5], ["P", "2g", 0, 0.5, 0.8628]], "relaxed_in": "r²SCAN", "starting_structure": "a calculated one from the Alexandria database"}, "values": {"unscreened_plasma_energy_of_free_electrons_eV": 3.28, "least_unscreened_plasma_energy_over_polarisations_eV": 2.51, "polarisation_of_plasmon_and_onset": "across c", "lowest_plasmon_eV": 18.14, "interband_onset_eV": null, "reflectance_percent": {"450 nm": 41, "550 nm": 46, "633 nm": 46, "650 nm": 45}, "permittivity_at_633_nm": {"ε1": 7.1, "ε2": 16}, "interband_ε2": {"0.5 eV": 46, "0.75 eV": 24, "1 eV": 16, "1.25 eV": 20, "1.5 eV": 18, "2 eV": 16, "3 eV": 13, "5 eV": 9.8}, "colour_CIELAB": {"L*": 73, "a*": 0, "b*": 5, "C*": 5}, "sunlight_absorbed_by_an_opaque_piece_percent": 51, "daylight_through_a_10_nm_film_percent": 28, "width_of_hyperbolic_range_eV": 0.0, "absorption_of_a_small_sphere_in_water_um2_per_um3": {"400 to 700 nm": 13, "700 to 1350 nm": 6.1}, "mean_interband_ε2_from_800_to_2500_nm": 23}, "ground_state": {"method": "r²SCAN", "program": "dft", "energy_above_hull_meV_per_atom": 62, "magnetic_order": "none"}, "notes_on_the_results": {"notes": ["The free electrons' plasma energy is 3.28 eV (3.6 across c and 2.5 along c). The plasmon is given for light polarised across c, where the crystal conducts best. That polarisation's ε₁ first rises through zero at 0.97 eV, but with an ε₂ of 15 that is too damped to count as a plasmon. The lowest zero that is sharp, or has little loss, is the plasmon at 18.14 eV.", "For light polarised across c, the ε₂ of the transitions between bands is already over 1 at 0.3 eV, the lowest energy that is looked at, so no onset is given. A clear window, in which it stays under 1 just above the plasmon, is looked for only where the plasmon lies under 5 eV.", "At 633 nm, depending on the polarisation, it reflects 44% across c and 48% along c, a contrast of 4 points.", "The absorption of a small sphere of it in water has no strong, clear peak between 0.5 and 5 eV, but rises to 39 μm² per μm³ by 5 eV. The sphere's plasmon needs ε₁ near −3.5 and a small ε₂.", "From 5.80 eV to 6.17 eV, ε₁ is negative for one polarisation and positive for another, and that is the widest of several such stretches. But to count as hyperbolic it has to be larger in size than ε₂ in both, and no such range is 0.05 eV wide. Within that stretch it comes nearest at 6.00 eV, where ε is 1.7 + 8.1i across c and −0.98 + 8.7i along c."]}, "run_times": {"this_property": ["r²SCAN single point with independent-particle optics (10 atoms, 384 k-points, 192-point k-mesh for the optics, 157 bands, k·p interpolation between the k-points): 1.9 min on 4 vCPUs (AMD EPYC)."]}}